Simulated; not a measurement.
{"property": "capture of carriers at a defect's level", "host": "monoclinic HfO₂", "formula": "HfO2", "space_group": "P2_1/c", "defect": "Ti on a site of Hf next to an interstitial F", "symbol": "Ti_Hf–F_i", "level": "(-2/-3)", "series": ["Capture at the levels of Ti_Hf–F_i in monoclinic HfO₂", "Capture at the (-2/-3) level of Ti_Hf in monoclinic HfO₂, alone and with a neighbouring defect", "Capture at the (-2/-3) level of F_i in monoclinic HfO₂, alone and with a neighbouring defect"], "method": "Every value is calculated by DFT, and not measured, in our plane-wave PAW DFT code. Each is under its method's name: the screened hybrid HSE06; DD-r²SCAN, which is r²SCAN with a share of 1/ε∞ = 0.22 of unscreened exact exchange; the middle-range hybrid HISS; or plain r²SCAN, whose gap is too narrow. The cell has 144 sites, on r²SCAN's lattice, with one mean-value k-point and smooth cutoffs centred on 510 eV (HSE06 and HISS) and 570 eV (DD-r²SCAN and r²SCAN). Each charge's start came from a search of many sites, shapes and spins in r²SCAN and HSE06, on an earlier build. HSE06 relaxed those starts. To find two states that a downhill path joins, one charge's structure is then given the other charge and relaxed. Each method relaxed both states at those spins, and followed each along the line through the minima, with closed shells kept unpolarised. Lower electronic states were searched for at both minima's structures, and not at the other points. The points take a looser SCF tolerance than the default, which moved a test's energy by under 0.2 meV. Where the carrier leaves its orbital on the defect, the difference of the two curves is extended as a straight line. Levels have Kumagai and Oba's correction (Phys. Rev. B 89, 195205), and count from that method's own band edges. The ions beyond the cell are added, as a second vibration that a point charge displaces, to the relaxation energies, Huang–Rhys factors, light, barriers and cross-sections. Cross-sections follow Alkauskas, Yan and Van de Walle (Phys. Rev. B 90, 075202), on each method's anharmonic curves. All take HSE06's electron–phonon coupling with the bands within 26 meV of the edge, uncorrected for the cell's charge, and a point charge's Sommerfeld factor at HSE06's harmonic mean mass. That analysis is by our own code. There is no spin–orbit coupling, dispersion term, vibrational entropy or narrowing of the gap by vibrations.", "lab_check": {"result": "This kind missed most of the marks that were set before it was compared with measurements. Only its levels passed. The figures are HSE06's, mostly for Si, Ge and GaN, and no gate oxide or silicon nitride was checked.", "levels": "Passed in HSE06 and DD-r²SCAN, and missed in the other two. 55 of 57 were found, and missed by 0.13 eV on average (10% of the gap), and by up to 0.67. DD-r²SCAN's missed by 0.13, HISS's by 0.18 and r²SCAN's by 0.28. Differences within a host missed by 0.14 eV, which is 90% of their mean size, though those over 0.2 eV had the right sign in 93% of pairs. The only three in oxides (Ga₂O₃ and ZnO) were all about 0.4 eV too shallow (34 to 71% of their depth). HSE06's gaps of GaN and AlN are 8% too narrow, and the other hybrids' 5 to 16% too wide. Oxides' gaps may be further off.", "relaxation_energies": "Missed. 20 were too large by 0.17 eV on average (53% of the measured mean), as an offset and not a factor, and the other hybrids' were larger still. In GaN about 0.07 eV of that comes from how the measured ones are defined. Changes within a host were good to 28%, and those over 0.1 eV had the right sign in 96% of pairs. Ten phonon energies were 37% too low, largely as they leave out the ions beyond the cell.", "light": "Missed. All 16 energies were too low, by 0.45 eV on average (17%; DD-r²SCAN's missed by 12% and HISS's by 11%) and by up to 1.3 in ZnO, though changes over 0.2 eV within a host all had the right sign. Ten widths in GaN were within 11% on average, but their order was unreliable.", "cross_sections": "Missed badly. 30 of 44 got a value. The 16 that release under three times their relaxation energy were off by a median factor of 10, and by up to 10⁵. The other 14 were off by a median factor of about 6,000, and by up to 10¹⁰ or more, nearly all too low, as were all 7 at attractive centres.", "barriers": "Missed. The cross-sections' own had a value for only 11, which missed by 0.02 eV on average, or as much as their size. Of the 16 classical barriers on the curves, 8 were under 0.1 eV, and the rest were 0.12 to 2.3 eV. So a high barrier or a small cross-section here doesn't show that the real capture is slow."}, "known_error": "A random sample, of 69 levels of 25 defects, was repeated in HSE06 in a cell about twice as large, at one k-point. In gaps over 2 eV the levels moved by 0.3% of the gap on average, the relaxation energies by 1.5% of their mean and the barriers by 5% of theirs. In narrower gaps those were 1.3%, 7% and 27%, the last mostly in a few cases. Cross-sections typically moved under twofold, but at worst by over 10⁵ (in Ge). By the later, fuller set of those repeats, about one in nine distances between the minima, and one in seven Huang–Rhys factors, moved by 10% or more. Searching 26 crossings in all coordinates changed their barriers by about 20% of their mean, and lowered 5 by over 0.1 eV. In a small cell, VASP's HSE06 repeated 172 sums of the two relaxation energies to 0.3% of their mean in the wider gaps, and to 0.5% in the narrower. In one more it ended in another electronic state, and was 55% higher. A barrier that rests on an extended curve is rough. Searching 61 defects again, with three times the random moves, found a lower state at 7 of their 183 stable charges (4%).", "definitions": "Q is the mass-weighted distance along the straight line from the higher charge's minimum (x = 0) to the lower's (x = 1). A charge's relaxation energy is its energy at the other's structure above its own minimum. Its phonon energy is from the cell's curvature along Q about that minimum, and its Huang–Rhys factor counts the phonons in its relaxation. A barrier on the curves is the least classical energy at which the two states meet, with the carrier at its band's edge. Tunnelling or a crossing off the line can make a real activation energy far lower, and a repulsive centre's field adds to it. Marcus's is (released − λ)²/4λ, for the mean relaxation energy λ, where the two are within twofold. A capture is inverted if it releases more than the final charge's relaxation energy. Light's energies are vertical ones, between the level and that band's edge. They're given where they lie in the gap and both charges keep the carrier on the defect, and don't show that it glows. A width is at half height, for a Gaussian. It takes one vibration along the line for all those in the cell, and so is narrower than they would give wherever soft and stiff ones both take part. A cross-section is for direct capture by many phonons alone, into one final structure, and is the coefficient over √(3kT/m), with the density-of-states mass. It leaves out capture through excited or hydrogen-like states, other vibrations, Auger capture and light, so a real one can be far larger. The carrier is taken to be in its band, though many oxides trap holes by themselves. A host's atom between the sites, with an empty site beside it, has sometimes just swung aside by about 1 Å, with its bonds whole. A small v is a vacancy.", "notes_with_values_in_HSE06_unless_they_name_another_method": ["In this host HSE06 traps a hole with no defect, about 0.11 eV from its band's edge. So a defect binds one only by as much as its level is deeper than that.", "Some of these results are doubtful; see the notes after them."], "band_gap_eV": {"HSE06": 5.72, "DD-r²SCAN": 6.58, "HISS": 6.58, "r²SCAN": 4.59}, "level_above_valence_band_eV": {"HSE06": 5.45, "DD-r²SCAN": 5.8, "HISS": 6.01, "r²SCAN": 4.57}, "distance_between_the_minima_u½Å": {"HSE06": 1.75, "DD-r²SCAN": 1.74, "HISS": 1.73, "r²SCAN": 1.63}, "longest_move_of_an_atom_Å": {"HSE06": 0.15, "DD-r²SCAN": 0.15, "HISS": 0.14, "r²SCAN": 0.14}, "part_of_each_relaxation_energy_from_ions_beyond_the_cell_eV": 0.28, "states": [{"charge": -2, "net_spin_μB": 1, "structure_in_HSE06": "One Ti lies on a 7-fold site of Hf, with 7 O at 1.96 to 2.38 Å. One F lies between the sites, with 3 Hf at 2.20 to 2.37 Å and 7 O at 2.29 to 2.83 Å. Those two atoms are 3.25 Å apart.", "relaxation_energy_eV": {"HSE06": 0.95, "DD-r²SCAN": 1.01, "HISS": 1.07, "r²SCAN": 0.78}, "phonon_energy_meV": {"HSE06": 44, "DD-r²SCAN": 47, "HISS": 49, "r²SCAN": 40}, "Huang_Rhys_factor": {"HSE06": 18.0, "DD-r²SCAN": 19.0, "HISS": 20.0, "r²SCAN": 16.0}}, {"charge": -3, "net_spin_μB": 2, "structure_in_HSE06": "One Ti lies on a 7-fold site of Hf, with 7 O at 2.09 to 2.37 Å. One F lies between the sites, with 3 Hf at 2.23 to 2.35 Å and 7 O at 2.31 to 2.80 Å. Those two atoms are 3.22 Å apart. Of the host's other atoms, these have drawn together: Hf–O from 3.73 to 2.85 Å.", "relaxation_is_a_rough_one_from_an_extended_curve_in": "r²SCAN", "relaxation_energy_eV": {"HSE06": 0.87, "DD-r²SCAN": 0.96, "HISS": 1.04, "r²SCAN": 0.67}, "phonon_energy_meV": {"HSE06": 40, "DD-r²SCAN": 43, "HISS": 45, "r²SCAN": 35}, "Huang_Rhys_factor": {"HSE06": 18.0, "DD-r²SCAN": 19.0, "HISS": 20.0, "r²SCAN": 15.0}}], "electron_capture": {"reaction": "Ti_Hf–F_i(-2) + e⁻ → Ti_Hf–F_i(-3)", "centre": "repulsive", "energy_released_eV": {"HSE06": 0.27, "DD-r²SCAN": 0.78, "HISS": 0.57, "r²SCAN": 0.02}, "barrier_rests_on_an_extended_curve_in": "r²SCAN", "barrier_on_the_curves_eV": {"DD-r²SCAN": 0.01, "HISS": 0.06}, "Marcus's_barrier_eV": {"HSE06": 0.11, "DD-r²SCAN": 0.01, "HISS": 0.06, "r²SCAN": 0.17}, "absorbed_light_that_frees_the_carrier_eV": {"HSE06": 1.22, "DD-r²SCAN": 1.79, "HISS": 1.64, "r²SCAN": 0.79}, "direct_multiphonon_cross_section_at_300_K_cm²": {"HSE06": 4.8e-20, "DD-r²SCAN": 2.1e-18, "HISS": 3.7e-19, "r²SCAN": 3.8e-21}, "its_range_among_the_hybrids_in_decades": 1.6, "in_HSE06": {"coupling_eV_per_u½Å": 0.047, "coupling_taken_at": "Ti_Hf–F_i(-3)", "Sommerfeld_factor_at_300_K": 0.00016, "coefficient_at_300_K_cm³_per_s": 4.5e-13, "cross_section_cm²": {"150 K": 1.1e-21, "450 K": 3.4e-19}, "its_activation_energy_near_300_K_eV": 0.14}}, "hole_capture": {"reaction": "Ti_Hf–F_i(-3) + h⁺ → Ti_Hf–F_i(-2)", "centre": "attractive", "energy_released_eV": {"HSE06": 5.45, "DD-r²SCAN": 5.8, "HISS": 6.01, "r²SCAN": 4.57}, "barrier_rests_on_an_extended_curve_in": "HSE06 and r²SCAN", "barrier_on_the_curves_eV": {"HSE06": "over 2.5", "DD-r²SCAN": "over 2.5", "HISS": "over 2.5", "r²SCAN": "over 2.5"}, "Marcus's_barrier_eV": {"HSE06": "over 2.5", "DD-r²SCAN": "over 2.5", "HISS": "over 2.5", "r²SCAN": "over 2.5"}, "emitted_light_eV": {"HSE06": 4.5, "DD-r²SCAN": 4.79, "HISS": 4.94, "r²SCAN": 3.79}, "its_width_at_0_K_eV": {"HSE06": 0.53, "DD-r²SCAN": 0.55, "HISS": 0.57, "r²SCAN": 0.49}, "doubts_on_the_cross_section": "In HSE06 the capture releases over three times its relaxation energy, where one vibration gives far too little, and other routes usually take over. The coupling along the line is very weak, as it is where symmetry forbids it, so other vibrations, or a band just past the edge, may carry the capture. An attractive centre often captures much faster through its hydrogen-like states.", "direct_multiphonon_cross_section_at_300_K_cm²": {"HSE06": "under 1e-24", "DD-r²SCAN": "under 1e-24", "HISS": "under 1e-24", "r²SCAN": "under 1e-24"}, "in_HSE06": {"coupling_eV_per_u½Å": 0.0007, "coupling_taken_at": "Ti_Hf–F_i(-2)", "Sommerfeld_factor_at_300_K": 45.0}}, "agreement_between_methods": {"the_level_lies": {"in the gap's upper half": "HSE06, DD-r²SCAN, HISS and r²SCAN"}, "the_lower_barrier_on_the_curves_is": {"the electron's": "HSE06, DD-r²SCAN, HISS and r²SCAN"}, "the_electron's_capture_is": {"not inverted": "HSE06, DD-r²SCAN, HISS and r²SCAN"}, "the_hole's_capture_is": {"inverted": "HSE06, DD-r²SCAN, HISS and r²SCAN"}, "range_of_λ_among_the_hybrids_as_percent_of_its_mean": 15}, "atoms_in_HSE06": {"orbital_that_takes_the_carrier": "By Löwdin's projections at x = 0.5 and one k-point, which can make like atoms differ, it has 80% on Ti1 (mostly d), and 2% on the half of the atoms that is furthest from the defect.", "bonds_and_near_distances_that_change_most_Å_from_-2_to_-3": ["Ti1–O3 2.116 → 2.266", "O1–Ti1 1.965 → 2.087", "O2–Ti1 1.984 → 2.085", "O4–Ti1 2.130 → 2.226", "O10–Hf3 2.421 → 2.494", "Hf4–O3 2.920 → 2.851"], "columns": "atom | place at x = 0, in Å from the defect's middle | move to x = 1, in Å | moments at x = 0 and 1, in μB | Bader charges likewise", "nearest_atoms": ["Ti1 | 0.06 0.06 1.62 | 0.10 -0.02 0.02 | 0.87 1.57 | 2.08 1.66", "F1 | -0.06 -0.06 -1.62 | 0.03 0.00 0.05 | 0.00 0.01 | -0.82 -0.82", "O1 | -1.49 -1.10 1.28 | -0.06 0.00 -0.01 | 0.00 0.02 | -1.34 -1.35", "O2 | -1.09 1.40 2.51 | -0.03 0.01 0.03 | 0.02 0.03 | -1.32 -1.33", "O3 | -0.94 1.15 0.11 | -0.04 0.09 -0.02 | 0.01 0.02 | -1.32 -1.33", "O4 | 1.64 1.06 0.60 | 0.11 0.04 -0.09 | 0.01 0.03 | -1.41 -1.43", "Hf1 | 0.94 -0.01 -3.58 | 0.01 0.00 0.00 | 0.00 0.00 | 2.78 2.78", "O5 | 0.78 -1.48 3.02 | 0.03 -0.05 0.06 | 0.01 0.03 | -1.40 -1.41", "Hf2 | 0.47 2.07 -1.03 | 0.00 0.00 0.01 | 0.01 0.01 | 2.77 2.76", "O6 | 1.31 1.06 3.25 | 0.04 0.03 0.04 | 0.01 0.03 | -1.40 -1.42", "O7 | -0.07 1.74 -3.12 | -0.01 -0.02 0.02 | 0.00 0.00 | -1.35 -1.35", "Hf3 | -2.16 -0.37 -0.56 | 0.04 0.03 0.04 | 0.01 0.03 | 2.78 2.76", "O8 | 1.23 -1.60 0.36 | 0.03 -0.03 -0.01 | 0.01 0.02 | -1.39 -1.40", "O9 | 1.72 -1.54 -2.26 | 0.00 -0.01 -0.01 | 0.00 0.00 | -1.39 -1.40", "Hf4 | -2.68 2.52 2.01 | 0.03 -0.02 0.00 | 0.01 0.02 | 2.77 2.75", "O10 | -3.47 -1.48 -2.26 | -0.01 -0.01 -0.01 | 0.00 0.00 | -1.41 -1.41"]}, "curves_in_HSE06": {"columns": "x | Q in u½Å | the cell's energy in eV above its own minimum, of Ti_Hf–F_i(-2) | of Ti_Hf–F_i(-3). Brackets mark a point that the curve leaves out, as one charge's electrons are changing their state there or before it, and a dash one that wasn't obtained.", "points": ["-1.79 | -3.12 | 2.603 | –", "-1.34 | -2.33 | 1.412 | –", "-0.89 | -1.56 | 0.612 | –", "-0.45 | -0.78 | 0.149 | (0.881)", "0.00 | 0.00 | 0.000 | 0.588", "0.25 | 0.44 | 0.044 | 0.336", "0.50 | 0.87 | 0.173 | 0.150", "0.75 | 1.31 | 0.383 | 0.037", "1.00 | 1.75 | 0.666 | 0.000", "1.48 | 2.59 | 1.407 | 0.138", "2.01 | 3.51 | 2.494 | 0.594", "2.56 | 4.47 | 3.916 | 1.392", "3.15 | 5.49 | (5.739) | 2.591"]}, "host_crystal": {"primitive_cell_Å": ["5.1136 0.0000 -0.0068", "0.0000 5.1816 0.0000", "-0.8647 0.0000 5.2237"], "supercell_matrix": [[-1, 2, -1], [1, 2, 1], [2, -1, -1]], "nearest_image_Å": 12.4, "means_over_directions_in_r²SCAN": {"optical_permittivity": 4.55, "static_permittivity": 17.6, "mean_longitudinal_optical_phonon_meV": 83}, "masses_of_one_band_and_valley_in_HSE06": {"electron": {"density_of_states": 1.6, "harmonic_mean": 1.3}, "hole": {"density_of_states": 3.1, "harmonic_mean": 2.7}}}, "notes_on_the_results": {"notes_with_values_in_HSE06_unless_they_name_another_method": ["In the search for starts this pair at -3 lay above its separated parts at every Fermi level, so there it isn't bound, and would last only while they can't move."]}, "run_times": ["HSE06 relaxation and search for lower electronic states in our DFT code, 3 runs (145 atoms): 45 to 56 s each on one H100.", "HSE06 in our DFT code: both charges' relaxations, the points of both curves, and the searches for lower electronic states (145 atoms): 352 s on one H100.", "HSE06 relaxation of the perfect supercell, and band edges in the primitive cell, in our DFT code (144 atoms): 19 s on one H200.", "HSE06 electron–phonon couplings with the band edges in our DFT code (145 atoms): 262 s on one H100.", "DD-r²SCAN in our DFT code: both charges' relaxations, the points of both curves, and the searches for lower electronic states (145 atoms): 539 s on one H100.", "DD-r²SCAN relaxation of the perfect supercell, and band edges in the primitive cell, in our DFT code (144 atoms): 26 s on one H200.", "HISS in our DFT code: both charges' relaxations, the points of both curves, and the searches for lower electronic states (145 atoms): 417 s on one H100.", "HISS relaxation of the perfect supercell, and band edges in the primitive cell, in our DFT code (144 atoms): 49 s on one H200.", "r²SCAN in our DFT code: both charges' relaxations, the points of both curves, and the searches for lower electronic states (145 atoms): 1,689 s on 32 vCPUs (Intel Xeon 6975P-C).", "r²SCAN relaxation of the perfect supercell, and band edges in the primitive cell, in our DFT code (144 atoms): 21 s on 32 vCPUs (AMD EPYC)."]}